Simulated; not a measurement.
{"material": "amorphous Hf₆₂Al₃₈ oxide", "family": "amorphous high-κ oxides", "design": {"base": "Al", "second": "Hf", "second_percent": 62, "third": null, "third_percent": 0, "fourth": null, "fourth_percent": 0, "nitrogen": 0}, "nominal_atomic_percent": {"Al": 13.52, "Hf": 22.06, "O": 64.41}, "method": "One cell of this glass, which learned potentials quenched from the melt and DFT then relaxed. One cell's values scatter about the glass's. Springs kept the hot anions from pairing. So fast a quench leaves more disorder than a real glass has, and the composition may really crystallise or unmix. VASP then calculated the cells in r²SCAN+rVV10 at one k-point, without spin. A cell counts as relaxed if no force is over 0.15 eV/Å. A learned potential proposes how the ions follow a strain or a field, and directions in which it slides are pinned. That can leave one cell's modulus a fifth too high. The moduli are Voigt's averages, an upper bound. Neighbours are counted within 1.32 times the cation's usual distance to its three nearest anions, and their means are over the cations. The mean bond length averages each kind of bond's median. The formation energy is from the elements' crystals and molecules, whose runs had their own cutoff and k-meshes, with no correction. The electrons' responses are plain r²SCAN's. The spectrum is of independent electrons on a finer mesh, with the empty bands raised by HSE06's shift. Tauc's line is fitted where α is 30,000 to 200,000 per cm, and no gap is given where it ends well below the cells' lowest transitions. The index is at 633 nm, from ε∞ in a finite field, with that spectrum's dispersion.", "check_against_measurements": {"summary": "Against measurements on dense films and bulk glasses of oxides and oxynitrides, this method's mean error, and its root-mean-square error in a change, were: density 1% low and 5% (45 cases); Young's modulus 18% low and 21% (29 cases); index 1% high and 3% (34 cases); dielectric constant κ 3% low and 37% (76 cases); Tauc gap 13% low and 23% (31 cases, and 1 with no value). Over amorphous materials of all sorts, they were 1% high and 2% for 50 bond lengths, and 1% high and 13% for 53 coordination numbers. No formation energy or thermal conductivity was compared.", "properties": {"density": {"bar": "met", "least_change_taken_as_resolved": "12%"}, "Young's modulus": {"bar": "missed, with an error in a change of 21% (23% among films), against a bar of 11% and 64% for predicting no change", "least_change_taken_as_resolved": "26%"}, "refractive index": {"bar": "missed, with an error in a change of 4.1% among films, against a bar of 3.5% and 19% for predicting no change", "least_change_taken_as_resolved": "7%"}, "dielectric constant κ": {"bar": "missed, with an error in a change of 37% (45% among films), against a bar of 15% and 90% for predicting no change", "least_change_taken_as_resolved": "57%"}, "Tauc gap": {"bar": "missed, with an error in a change of 23%, against a bar of 9% and 39% for predicting no change", "least_change_taken_as_resolved": "26%"}, "mean bond length": {"bar": "missed, with an error in a change of 2.7% among films, against a bar of 2% and 22% for predicting no change", "least_change_taken_as_resolved": "4%"}, "mean coordination number": {"bar": "missed, with an error in a change of 13% (15% among films), against a bar of 10% and 69% for predicting no change", "least_change_taken_as_resolved": "17%"}}}, "atoms_in_the_cell": {"Al": 14, "Hf": 22, "O": 65}, "density_g_per_cm3": 7.491, "youngs_modulus_gpa": 149.491, "mean_coordination": 5.639, "mean_bond_length_angstrom": 2.005, "formation_energy_ev_per_atom": -3.553, "static_dielectric_constant": 16.452, "refractive_index": 1.965, "tauc_gap_ev": 5.68, "bulk_modulus_gpa": 154.629, "shear_modulus_gpa": 55.827, "electronic_dielectric_constant": 3.765, "hse06_gap_between_levels_at_gamma_ev": 5.188, "failures": [], "structure_from_the_learned_potential": {"cubic_cell_side_angstrom": 10.605, "positions_angstrom": {"Al": [[2.922, 4.874, 9.489], [8.159, 2.181, 5.016], [5.473, 2.408, 3.258], [3.941, 10.309, 1.707], [7.849, 4.844, 6.757], [10.535, 3.355, 3.587], [10.419, 6.302, 2.007], [4.932, 0.586, 6.912], [2.785, 1.353, 4.718], [1.122, 1.438, 2.011], [5.887, 10.502, 4.495], [9.333, 10.044, 3.899], [2.975, 0.174, 9.317], [9.068, 6.16, 9.35]], "Hf": [[0.285, 0.776, 6.498], [8.459, 2.757, 1.215], [7.577, 7.032, 1.238], [1.596, 9.139, 3.565], [6.053, 7.969, 6.225], [2.521, 4.145, 2.167], [8.543, 2.67, 8.505], [5.136, 2.44, 0.091], [1.056, 2.237, 9.662], [1.197, 3.826, 6.648], [8.184, 9.707, 7.889], [5.199, 9.04, 9.793], [4.818, 3.787, 5.876], [5.465, 5.942, 8.986], [10.096, 9.77, 0.661], [0.687, 8.723, 8.52], [6.985, 10.377, 1.59], [7.616, 5.117, 3.515], [2.616, 7.469, 0.814], [4.48, 7.222, 3.554], [9.833, 7.302, 5.997], [2.759, 6.647, 6.372]], "O": [[6.955, 9.818, 9.364], [1.009, 7.608, 2.223], [8.461, 5.797, 5.425], [10.206, 8.546, 4.468], [7.62, 10.084, 3.516], [3.247, 1.821, 9.81], [4.187, 0.27, 5.347], [3.484, 8.638, 2.38], [4.591, 4.301, 9.907], [8.53, 8.772, 1.395], [2.621, 7.789, 4.689], [1.7, 3.961, 8.691], [4.399, 7.139, 10.351], [3.577, 5.816, 8.139], [0.006, 2.431, 7.798], [0.854, 0.658, 0.378], [7.977, 8.002, 6.641], [5.209, 0.268, 2.855], [5.575, 8.719, 4.445], [2.28, 8.104, 7.595], [6.367, 10.08, 6.498], [6.259, 6.546, 2.791], [3.366, 5.972, 2.482], [1.016, 8.389, 10.455], [2.017, 2.015, 6.255], [4.058, 2.613, 4.392], [0.798, 5.991, 6.193], [6.084, 8.604, 1.039], [9.987, 7.141, 8.178], [6.19, 5.2, 7.189], [9.617, 6.33, 0.394], [1.669, 2.581, 3.451], [10.23, 9.402, 6.86], [2.176, 5.548, 0.32], [5.196, 0.375, 0.409], [10.444, 3.367, 5.337], [7.889, 3.129, 6.503], [5.997, 4.127, 4.221], [2.504, 0.333, 2.567], [9.388, 0.845, 5.018], [8.901, 6.583, 2.86], [5.05, 2.321, 7.138], [5.422, 7.835, 8.086], [8.715, 0.92, 7.569], [6.626, 2.07, 1.821], [1.47, 0.008, 4.982], [0.539, 4.852, 2.751], [7.73, 4.676, 1.519], [4.326, 3.078, 1.849], [8.777, 4.773, 8.264], [8.578, 3.332, 3.676], [10.136, 2.269, 2.221], [2.956, 4.563, 5.922], [4.726, 6.525, 5.491], [7.044, 2.689, 9.869], [9.728, 2.891, 10.156], [3.275, 9.559, 0.034], [4.322, 10.335, 8.326], [9.563, 9.578, 9.367], [8.603, 0.664, 0.801], [1.41, 0.21, 8.44], [10.604, 10.295, 2.659], [6.549, 1.598, 4.594], [1.659, 2.969, 0.866], [7.317, 6.546, 9.8]]}}, "structure_relaxed_by_dft": {"cubic_cell_side_angstrom": 10.581, "positions_angstrom": {"Al": [[2.919, 4.862, 9.465], [8.146, 2.173, 5.009], [5.455, 2.389, 3.255], [3.938, 10.283, 1.701], [7.842, 4.836, 6.739], [10.508, 3.334, 3.584], [10.393, 6.293, 2.011], [4.911, 0.587, 6.897], [2.775, 1.362, 4.727], [1.126, 1.432, 2.003], [5.881, 10.475, 4.481], [9.309, 10.015, 3.88], [2.967, 0.177, 9.305], [9.05, 6.152, 9.333]], "Hf": [[0.273, 0.788, 6.477], [8.447, 2.751, 1.206], [7.55, 7.016, 1.24], [1.603, 9.128, 3.559], [6.036, 7.95, 6.211], [2.509, 4.138, 2.173], [8.519, 2.664, 8.484], [5.122, 2.437, 0.1], [1.048, 2.234, 9.643], [1.176, 3.828, 6.645], [8.173, 9.677, 7.875], [5.192, 9.012, 9.767], [4.811, 3.803, 5.866], [5.458, 5.915, 8.967], [10.083, 9.74, 0.659], [0.695, 8.711, 8.489], [6.969, 10.358, 1.573], [7.602, 5.1, 3.501], [2.614, 7.453, 0.81], [4.478, 7.208, 3.538], [9.804, 7.293, 5.973], [2.749, 6.626, 6.345]], "O": [[6.965, 9.773, 9.378], [0.999, 7.604, 2.219], [8.446, 5.78, 5.401], [10.194, 8.528, 4.445], [7.594, 10.049, 3.506], [3.248, 1.823, 9.795], [4.171, 0.259, 5.335], [3.479, 8.62, 2.372], [4.58, 4.293, 9.901], [8.505, 8.761, 1.384], [2.623, 7.774, 4.674], [1.695, 3.953, 8.672], [4.388, 7.111, 10.324], [3.582, 5.786, 8.105], [10.574, 2.425, 7.791], [0.871, 0.649, 0.372], [7.958, 7.976, 6.62], [5.196, 0.288, 2.847], [5.56, 8.698, 4.426], [2.296, 8.084, 7.577], [6.345, 10.05, 6.49], [6.244, 6.515, 2.785], [3.35, 5.964, 2.472], [1.015, 8.37, 10.423], [2.014, 2.019, 6.261], [4.045, 2.615, 4.392], [0.784, 5.972, 6.194], [6.045, 8.577, 1.06], [9.952, 7.141, 8.161], [6.184, 5.196, 7.166], [9.603, 6.327, 0.397], [1.663, 2.566, 3.457], [10.197, 9.371, 6.831], [2.17, 5.531, 0.322], [5.192, 0.369, 0.404], [10.401, 3.3, 5.335], [7.867, 3.126, 6.485], [5.987, 4.115, 4.211], [2.502, 0.332, 2.558], [9.354, 0.828, 4.999], [8.877, 6.583, 2.862], [5.036, 2.323, 7.121], [5.41, 7.809, 8.068], [8.675, 0.918, 7.535], [6.608, 2.077, 1.816], [1.461, 0.017, 4.978], [0.531, 4.844, 2.764], [7.72, 4.681, 1.5], [4.304, 3.062, 1.855], [8.765, 4.766, 8.248], [8.557, 3.314, 3.654], [10.123, 2.268, 2.205], [2.931, 4.551, 5.893], [4.719, 6.492, 5.472], [7.023, 2.68, 9.847], [9.705, 2.887, 10.134], [3.27, 9.533, 0.037], [4.317, 10.315, 8.314], [9.566, 9.601, 9.336], [8.59, 0.67, 0.798], [1.41, 0.206, 8.415], [0.001, 10.291, 2.65], [6.538, 1.592, 4.584], [1.659, 2.962, 0.867], [7.301, 6.536, 9.773]]}}, "run_times": ["melt and quench on the learned potential PET-MAD-S 1.6 (with VASP's single points, to correct its pressure), 4 runs (101 to 104 atoms): 3,769 to 8,519 s each on 4 vCPUs (AMD EPYC, Intel Xeon).", "r²SCAN+rVV10 relaxation in VASP, 6 runs (101 to 104 atoms): 342 to 562 s each on 16 vCPUs (AMD EPYC, Intel Xeon).", "r²SCAN response to a field in VASP, 4 runs (101 to 104 atoms): 656 to 1,629 s each on 16 vCPUs (AMD EPYC, Intel Xeon).", "r²SCAN+rVV10 force constants in VASP, 4 runs (101 to 104 atoms): 468 to 982 s each on 16 vCPUs (AMD EPYC, Intel Xeon).", "r²SCAN+rVV10 elastic constants in VASP, 6 runs (101 to 104 atoms): 790 to 1,553 s each on 16 vCPUs (AMD EPYC, Intel Xeon).", "HSE06 levels in VASP, 4 runs (101 to 104 atoms): 134 to 232 s each on 16 vCPUs (AMD EPYC, Intel Xeon).", "r²SCAN optical spectrum in VASP, 4 runs (101 to 104 atoms): 490 to 878 s each on 16 vCPUs (AMD EPYC, Intel Xeon).", "melt and quench on the learned potential PET-MAD-S 1.6, 2 runs (104 atoms): 3,423 to 3,674 s each on 4 vCPUs (Intel Xeon)."]}